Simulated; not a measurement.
{"formula": "C38H28N2O8", "space_group": "P-1", "property": "refractive index and optical absorption", "method": {"name": "r²SCAN+rVV10 by independent particles, moved to HSE06's gap, without excitons, local fields, phonons or spin–orbit coupling", "program": "dft", "known_error": "In our tests on three crystals of molecules or rare-gas atoms the refractive index was 6 to 9% too high, partly because their relaxed cells are denser than the measured ones."}, "notes": ["Local fields, which are strong in a molecule or a molecular ion, would lower the index most along its bonds, and can halve the birefringence, though they hardly changed a carbonate's.", "The onsets rest on HSE06's gap, which is too narrow in such crystals, and leave out excitons, which lower a real edge and so take back much of that error, or reverse it. In our two tests, that gap lay 0.3 and 0.4 eV above the measured edge of absorption.", "Coordinates of k are in the reciprocal axes of the conventional cell.", "The remaining notes are on the crystal's structure and ground state.", "In a crystal of molecules, the gap in r²SCAN+rVV10 was typically 35 to 45% narrower than by G₀W₀ in our tests."], "caution": "Some of these results are doubtful; see the notes after them.", "structure": {"cell": {"a": 6.463, "b": 7.933, "c": 15.281, "alpha": 96.17, "beta": 101.5, "gamma": 102.23}, "sites": [["C", "2i", 0.0211, 0.1303, 0.1961], ["C", "2i", 0.0556, 0.4466, 0.193], ["C", "2i", 0.1008, 0.9892, 0.2206], ["C", "2i", 0.1404, 0.3017, 0.2291], ["C", "2i", 0.2338, 0.5665, 0.4439], ["C", "2i", 0.1897, 0.2735, 0.6512], ["C", "2i", 0.2205, 0.2697, 0.9911], ["C", "2i", 0.2473, 0.162, 0.5887], ["C", "2i", 0.3047, 0.0184, 0.2783], ["C", "2i", 0.2968, 0.1308, 0.0211], ["C", "2i", 0.3406, 0.3316, 0.2923], ["C", "2i", 0.3265, 0.4367, 0.6872], ["C", "2i", 0.4223, 0.1881, 0.3139], ["C", "2i", 0.4247, 0.6163, 0.4043], ["C", "2i", 0.4579, 0.3095, 0.8979], ["C", "2i", 0.476, 0.5071, 0.3369], ["C", "2i", 0.4367, 0.2194, 0.5601], ["C", "2i", 0.4603, 0.0761, 0.9863], ["C", "2i", 0.4571, 0.8285, 0.0762], ["H", "2i", 0.0088, 0.8568, 0.194], ["H", "2i", 0.0018, 0.6187, 0.547], ["H", "2i", 0.1345, 0.8903, 0.8507], ["H", "2i", 0.0382, 0.2344, 0.6719], ["H", "2i", 0.0907, 0.3114, 0.0163], ["H", "2i", 0.1882, 0.5045, 0.8904], ["H", "2i", 0.144, 0.033, 0.5614], ["H", "2i", 0.2262, 0.0669, 0.0709], ["H", "2i", 0.2828, 0.5229, 0.7367], ["H", "2i", 0.3706, 0.9085, 0.2958], ["H", "2i", 0.3296, 0.8595, 0.1067], ["H", "2i", 0.4218, 0.7889, 0.6388], ["H", "2i", 0.4804, 0.1387, 0.5084], ["H", "2i", 0.5198, 0.3826, 0.8488], ["O", "2i", 0.1189, 0.4054, 0.4189], ["O", "2i", 0.1328, 0.6085, 0.8675], ["O", "2i", 0.1507, 0.6008, 0.2139], ["O", "2i", 0.1901, 0.6721, 0.499], ["N", "2i", 0.2978, 0.3576, 0.93]], "relaxed_in": "r²SCAN+rVV10", "starting_structure": "a measured one from the Crystallography Open Database"}, "values": {"refractive_index_at_long_wavelengths": 1.79, "electronic_permittivity": 3.2, "refractive_index_at_589_nm": 1.85, "refractive_index_at_589_nm_by_polarisation": {"nearly perpendicular to the ab plane": 1.72, "at 13° from a": 1.86, "at 5° from b": 1.95}, "birefringence_at_long_wavelengths": 0.208, "birefringence_at_589_nm": 0.237, "abbe_number": 19, "onset_of_direct_absorption_at_1_per_μm_eV": 4.27, "onset_above_band_gap_eV": 0.78, "onset_of_direct_absorption_at_10_per_μm_eV": 4.33, "direct_absorption_at_589_nm_per_μm": 0, "efficiency_of_an_ideal_solar_cell_0.5_μm_thick_by_direct_absorption_percent": 0.3}, "ground_state": {"method": "r²SCAN+rVV10", "program": "dft", "energy_above_hull_meV_per_atom": 195, "magnetic_order": "none"}, "notes_on_the_results": {"notes": ["Every transition is moved up by 0.85 eV, which makes the least direct gap 3.49 eV, as in HSE06. That is also its band gap.", "The transition across r²SCAN+rVV10's least direct gap, at the zone-boundary point k = (0.5, 0, −0.5), is weak: its Kane energy 2|p|²/m is 0.01 eV, as a mean over polarisations. The first transition at that point whose mean Kane energy is 1 eV or more lies 1.25 eV higher.", "Direct absorption that is under 1 per μm, but can still matter in a thick piece, begins at the least direct gap of 3.49 eV.", "Some polarisation reaches 1 per μm at 3.69 eV, but from 3.76 to 3.93 eV none does, and only at 4.46 eV do they all. The first polarisation lies at 38° from b and the last at 32° from b, 36° apart. In between, the strongest absorption falls back to 0.00 per μm, at 3.85 eV.", "Up to 10 eV, the mean ε₂, smoothed by 0.1 eV, has peaks of 4.7 at 4.8 eV, 3.8 at 6.4 eV, 1.2 at 7.8 eV and 1.0 at 9.1 eV.", "A weaker band lies below the main absorption, and the onset at 1 per μm may be either's.", "The remaining notes are on the crystal's structure and ground state.", "Its volume ends 8% smaller than in the measured structure from which it began. The calculation leaves out thermal and zero-point expansion."]}, "run_times": {"this_property": ["HSE06 single point with band energies (76 atoms, 12 k-points, bands at 6 k-points): 30 s on 32 vCPUs (Intel Xeon).", "r²SCAN+rVV10 single point with independent-particle optics (76 atoms, 24 k-points, 12-point k-mesh for the optics, 300 bands, k·p interpolation between the k-points): 1.7 min on 16 vCPUs (Intel Xeon).", "r²SCAN+rVV10 single point with independent-particle optics (76 atoms, 24 k-points, 1 k-point for the optics, 106 empty bands): 24 s on 16 vCPUs (AMD EPYC).", "Together these used 49 vCPU-minutes."]}}